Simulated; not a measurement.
{"material": "amorphous Hf₃₇La₃₁Al₂₅Zr₇ oxide", "nominal_atomic_percent": {"Al": 9.19, "Hf": 13.6, "La": 11.4, "O": 63.24, "Zr": 2.57}, "how_its_cells_were_made": "The learned potential PET-MAD-S 1.6 cooled 6 melts of about 99 atoms (starting temperature 4400 to 4500 K) at 96 to 99 K/ps, with its pressure corrected to DFT's, to 45% of their starting temperature, and then to 300 K in a few ps. VASP, in r²SCAN+rVV10 without spin, then relaxed each glass's atoms and volume at 0 K. Springs kept the hot anions from pairing. So fast a quench leaves more disorder than a real glass has, and the composition may really crystallise or unmix.", "cells": 6, "density": {"method": "The volume that VASP's r²SCAN+rVV10 gave after the learned potential's quench.", "known_error": "It was 4% from the measured density (root mean square) in 45 oxide glasses and dense films.", "g_per_cm3": 6.72}, "thermal_conductivity": {"method": "Calculated by the harmonic theory of Allen and Feldman, in r²SCAN+rVV10 without spin, by our plane-wave PAW DFT code. That relaxed each cell's atoms again at its volume, to 0.003 eV/Å, and found its force constants by perturbation theory, at 500 eV and Γ. They were interpolated to 4×4×4 wavevectors, with the long-ranged forces of the Born charges. A mode's diffusivity sums its couplings to the others by the heat flux, and we gave that sum's delta function a Gaussian's standard deviation of 1.1 meV, which is four spacings of the lower half of the modes. The modes have Bose–Einstein statistics, and the structure is frozen at every temperature. Anharmonicity, the long free paths of sound waves, any electrons' heat and a film's interfaces are left out.", "known_error": "It usually reads low, and it failed its check on films. For about 55 bulk oxide glasses at room temperature, it gave a median 0.8 of the measured value, and 0.65 to 1.1 for eight in ten. About a quarter of those were measured as diffusivities, which we multiplied by our own heat capacities. For 19 oxide and nitride films the median was 0.8 too, but that range was 0.5 to 1.6, and it predicted the changes between one laboratory's films no better than assuming none. In–Zn and In–Ga–Zn oxides read 0.45 to 0.75, and no oxide of Hf or Zr could be checked. Other temperatures are nearly unchecked, and the cold values can be much lower still, as Si₃N₄'s was at 100 K.", "numerical_tests": "In tests on three to fourteen oxide cells each, other k-points, a higher cutoff or HSE06 moved the value at 300 K by under 2%. Twice the atoms moved Al₂O₃'s by 2%, and SiO₂'s by −1 ± 8%. VASP's force constants, with our own sum, agreed within 3% in two cells.", "cautions": ["Some of these results are doubtful; see the notes after them."], "at_300_k_w_per_m_k": 0.771, "its_standard_error_over_the_cells": 0.01, "by_cell_at_300_k_w_per_m_k": {"1": 0.766, "2": 0.811, "3": 0.747, "4": 0.74, "5": 0.798, "6": 0.764}, "thermal_diffusivity_at_300_k_mm2_per_s": 0.333, "by_temperature_w_per_m_k": {"100 K": 0.38, "150 K": 0.526, "200 K": 0.636, "250 K": 0.715, "300 K": 0.771, "400 K": 0.842, "500 K": 0.881, "600 K": 0.904}, "notes_on_the_results": {"cautions": ["In cell 3, some interpolated modes away from Γ are imaginary, and are left out."]}}, "minimum_thermal_conductivity": {"method": "Cahill and Pohl's formula, for comparison, with the speeds of sound from Voigt's averages of VASP's r²SCAN+rVV10 elastic constants. For those a learned potential proposed how the ions follow a strain.", "known_error": "For about 75 oxides and nitrides, the value at 300 K was a median 1.0 times the measured one, and 0.7 to 1.6 for eight in ten. Such cells' Young's moduli average about a fifth under the measured ones, so the speeds are probably a tenth low.", "longitudinal_and_transverse_speeds_km_per_s": [4.95, 2.57], "at_300_k_w_per_m_k": 0.89, "at_high_temperature_w_per_m_k": 0.99}, "thermodynamics": {"method": "Our harmonic sums over the same r²SCAN+rVV10 modes of our DFT code, at constant volume.", "known_error": "They weren't checked against measurements. They leave out anharmonicity, expansion, the glass transition and the configurational entropy.", "heat_capacity_j_per_g_k": {"100 K": 0.147, "150 K": 0.217, "200 K": 0.273, "250 K": 0.314, "300 K": 0.344, "400 K": 0.383, "500 K": 0.405, "600 K": 0.418}, "vibrational_entropy_at_300_k_j_per_k_and_mole_of_atoms": 20.5, "zero_point_energy_mev_per_atom": 67.5}, "vibrations": {"method": "Our sums over the same harmonic r²SCAN+rVV10 modes and Allen–Feldman diffusivities of our DFT code, with the cells pooled. A participation ratio is 1 where all atoms share a mode's energy equally.", "known_error": "They weren't checked against measurements. In four cells of various glasses, VASP's wavenumbers agreed within about 5 cm⁻¹ (root mean square). So small a cell describes the lowest band poorly, and overstates a localised mode's participation ratio.", "columns": ["per cent of the modes", "their mean diffusivity in mm²/s", "per cent of the conductivity at 300 K", "their mean participation ratio at Γ", "per cent of the infrared intensity at Γ, by the Born charges of every cell"], "by_wavenumber_per_cm": {"0 to 50": [2.1, 0.763, 6.3, 0.16, 0.3], "50 to 100": [8.6, 0.458, 15.4, 0.21, 1.1], "100 to 150": [9.8, 0.373, 14.0, 0.26, 2.3], "150 to 200": [8.8, 0.309, 10.1, 0.34, 4.4], "200 to 250": [8.1, 0.276, 8.0, 0.39, 6.7], "250 to 300": [7.6, 0.29, 7.5, 0.38, 10.1], "300 to 350": [7.4, 0.309, 7.4, 0.37, 12.2], "350 to 400": [7.0, 0.328, 7.0, 0.36, 11.0], "400 to 450": [6.8, 0.307, 5.9, 0.35, 9.7], "450 to 500": [6.5, 0.307, 5.2, 0.32, 10.0], "500 to 550": [5.5, 0.305, 4.0, 0.29, 8.1], "550 to 600": [4.7, 0.289, 3.0, 0.28, 5.9], "600 to 650": [4.1, 0.286, 2.3, 0.27, 4.7], "650 to 700": [3.6, 0.25, 1.6, 0.24, 3.8], "700 to 750": [3.6, 0.181, 1.0, 0.18, 3.1], "750 to 800": [2.8, 0.189, 0.7, 0.13, 2.8], "800 to 850": [1.8, 0.118, 0.3, 0.09, 1.8], "850 to 900": [1.1, 0.093, 0.1, 0.05, 1.5], "900 to 950": [0.2, 0.042, 0.0, 0.03, 0.3]}}, "dielectric_response": {"method": "Perturbation theory in r²SCAN+rVV10 by our DFT code, on a shifted 2×2×2 mesh, with the ions' part from the harmonic modes at Γ. One soft mode can dominate that part in a cell, so these are medians over every cell.", "known_error": "These weren't themselves checked against measurements. In 356 oxide cells both constants were a median 2% above those of a method in VASP, whose static constant erred by about 25% against measured oxides. That one was 1.6 to 1.8 times too high for five of nine films with much La or Zr, and only 0.4 to 0.6 of the four highest measured constants, those of Nb₂O₅, SrTa₂O₆, LaLuO₃ and a bismuth borate.", "electronic_dielectric_constant": 3.9, "static_dielectric_constant": 19.0, "mean_born_charges_e": {"Al": 2.86, "Hf": 4.75, "La": 4.15, "O": -2.38, "Zr": 4.84}}, "run_times": ["r²SCAN+rVV10 relaxation, perturbation theory with a field and Allen–Feldman sums in our DFT code, 6 runs (98 to 103 atoms): 629 to 788 s each on 16 vCPUs (AMD EPYC)."]}